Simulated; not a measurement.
{"formula": "Pt9Cu2Ag", "space_group": "P4/mmm", "property": "electric field gradients and quadrupole couplings", "method": {"name": "r²SCAN", "program": "dft", "known_error": "In our tests on 74 crystals, 83 quadrupole couplings of various elements lay typically 10% from the measured ones, and within 25% four times in five, though small ones can be far off."}, "notes": ["Spin–orbit coupling is left out, which can move the gradients at and beside Pt. In our tests it moved some heavy elements' by next to nothing, and Bi's in Bi₂Se₃ by over half."], "caution": "Some of these results are doubtful; see the notes after them.", "values": {"sites": null}, "structure": {"cell": {"a": 3.902, "c": 11.678}, "sites": [["Pt", "1a", 0, 0, 0], ["Pt", "2e", 0, 0.5, 0.5], ["Pt", "2g", 0, 0, 0.3372], ["Pt", "4i", 0, 0.5, 0.1746], ["Cu", "2h", 0.5, 0.5, 0.3366], ["Ag", "1c", 0.5, 0.5, 0]], "relaxed_in": "r²SCAN", "starting_structure": "a calculated one from the Alexandria database"}, "ground_state": {"method": "r²SCAN", "program": "dft", "energy_above_hull_meV_per_atom": 23, "magnetic_order": "none"}, "notes_on_the_results": {"notes": ["The gradients are for atoms at rest. Vzz is the tensor's principal value of largest size, in 10²¹ V/m², and η its asymmetry. A site's number counts its element's sites in the structure's order. None is given as a value, since a gradient at Pt didn't settle.", "The gradient at Pt1 didn't settle, since its Vzz of about +0.22 changes by 0.41 on a coarser mesh of k-points.", "At Pt2, Vzz = −5.07 at right angles to c and η = 0.23. A coarser mesh of k-points changes it by 9%.", "At Pt3, Vzz = −5.18 along c and η = 0. A coarser mesh of k-points changes it by 8%.", "At Pt4, Vzz = −3.00 at right angles to c and η = 0.08. A coarser mesh of k-points changes it by 19%.", "By Löwdin's projections, Pt2's d orbitals hold 8.99 electrons, and dxy + dx²−y² − (dxz + dyz)/2 − dz² is +0.11, with z along the axis of Vzz; Pt3's d orbitals hold 8.98 electrons, and dxy + dx²−y² − (dxz + dyz)/2 − dz² is +0.09, with z along the axis of Vzz; Pt4's d orbitals hold 9.01 electrons, and dxy + dx²−y² − (dxz + dyz)/2 − dz² is +0.11, with z along the axis of Vzz. These counts move charge from anions to cations, so they compare only between sites with like neighbours, and to about 0.03 electron. A positive imbalance makes Vzz more positive, but uneven p orbitals, which aren't counted, often outweigh it.", "Vzz at other sites: Cu +0.13, Ag +0.67. Vzz at Cu is unsure, since it changes much with the k-points.", "At another element's site that isn't called unsure, a coarser mesh of k-points may change the gradient by up to a quarter, or by 0.04 × 10²¹ V/m² where it is small."]}, "run_times": {"this_property": ["r²SCAN single point with electric field gradients (12 atoms, 1,024 k-points, 800 eV cutoff): 36 s on 16 vCPUs (AMD EPYC).", "r²SCAN single point with electric field gradients (12 atoms, 486 k-points, 800 eV cutoff): 1.8 min on 4 vCPUs (Intel Xeon).", "r²SCAN single point (12 atoms, 486 k-points): 60 s on 4 vCPUs (Intel Xeon).", "Together these used 21 vCPU-minutes."]}}